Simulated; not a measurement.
{"formula": "ZnSnF4", "space_group": "C2/c", "property": "Mössbauer parameters", "of": {"nucleus": "119Sn"}, "method": {"name": "r²SCAN", "program": "dft", "known_error": "In our tests its isomer shifts missed 27 measured ones by 0.12 mm/s on average, and its splittings were typically a quarter off, and too large for tin(II)."}, "notes": ["The parameters are for atoms at rest. Velocities are for the γ ray of 23.87 keV. The splitting has the sign of eQVzz, for the excited level's tabulated quadrupole moment Q of −132 mb (Stone, IAEA, INDC(NDS)-0833, 2021).", "The isomer shift is against CaSnO₃ or SnO₂, from the density at the nucleus by a straight line that is fitted to the measured shifts of 27 sites. How well it ranks similar crystals hasn't been tested.", "Spin–orbit coupling is left out, which can move the gradients at and beside Sn. In our tests it moved some heavy elements' by next to nothing, and Bi's in Bi₂Se₃ by over half.", "The remaining notes are on the crystal's structure and ground state.", "The gap of a halide in r²SCAN is typically 25 to 35% too narrow, by our tests."], "caution": "The crystal's structure or ground state is in some doubt; see the notes after the results.", "values": {"sites": {"Sn": {"isomer_shift_mm_per_s": 4.39, "quadrupole_splitting_mm_per_s": -0.59, "Vzz_1e21_V_per_m2": 6.72, "asymmetry": 0.61, "Vzz_axis": "at 68° to its shortest bond (to F)"}}}, "structure": {"cell": {"a": 7.221, "b": 11.169, "c": 5.099, "beta": 124.83}, "sites": [["Zn", "4e", 0, 0.0795, 0.25], ["Sn", "4e", 0, 0.6459, 0.25], ["F", "8f", 0.1425, 0.2108, 0.1378], ["F", "8f", 0.2056, 0.0409, 0.7122]], "relaxed_in": "r²SCAN", "starting_structure": "a calculated one from the Alexandria database"}, "ground_state": {"method": "r²SCAN", "program": "dft", "energy_above_hull_meV_per_atom": 64, "magnetic_order": "none"}, "notes_on_the_results": {"notes": ["By Löwdin's projections, Sn's valence shell holds 1.90 s and 0.95 p electrons, of which the p orbital along the axis of Vzz holds 0.27 electrons, and the two across it 0.34 each on average. These counts move charge from anions to cations, so they compare only between sites with like neighbours, and to about 0.03 electron. In our tests an imbalance of under 0.2 electron followed the gradient poorly. In a few test crystals an s electron was worth about +3.6 mm/s of shift, and a p electron −0.4.", "The remaining notes are on the crystal's structure and ground state.", "Another structure of this formula, one from Alexandria in space group P-1, lies 44 meV per atom below the crystal."]}, "run_times": {"this_property": ["r²SCAN single point with electric field gradients (12 atoms, 240 k-points): 12 s on 4 vCPUs (AMD EPYC).", "r²SCAN single point (12 atoms, 240 k-points): 14 s on 4 vCPUs (AMD EPYC).", "Together these used 1.7 vCPU-minutes."]}}